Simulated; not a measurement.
{"formula": "Tm3B5O12", "space_group": "Pmna", "property": "point defect", "of": {"defect": "N on O's site", "site": ["O", "4g", 0.25, 0.3402, 0.25]}, "method": {"name": "r²SCAN supercell at one k-point, searched from several starting structures in PBEsol, relaxed in VASP, given its energies by single points in our DFT code, corrected for its size, and set against HSE06's band edges", "program": "VASP 6.6.1 for the supercells' structures, with our DFT code for their energies, our DFT code for the band edges and the permittivity, and pydefect 0.10.1 for the correction", "known_error": "Twenty-four acceptors' levels were 0.26 eV from measured ones on average, and mostly too deep; formation energies were 0.5 eV off for Schottky and Frenkel pairs, nearly all in halides, and a like calculation of neutral oxygen vacancies was 0.8 eV off. All those tests but the oxygen vacancies' had VASP's energies for the supercells, and not our DFT code's. The cells weren't relaxed again in our DFT code, which would usually change the energies only slightly. A capture's relaxation and emission peak are more sensitive to that."}, "notes": ["Aligned by the mean electrostatic potential, HSE06's valence-band top lies 0.82 eV below r²SCAN's, and its conduction-band bottom 0.38 eV above r²SCAN's, whose gap is 5.97 eV with the supercell's settings. The 4f electrons of Tm are held in the core, so any band edge, level or trapping that they would bring is left out. Unless it is said below, a deep level stays put while those edges move, so its depth changes by that edge's shift.", "The remaining notes are on the crystal's structure and ground state.", "The measured crystal that matches it was made under high pressure, and may be only metastable at normal pressure.", "Tm is calculated as trivalent, with its 4f electrons held in the core, so their moment and levels are left out. Its PAW file is pslibrary's, regenerated with an added f projector that was set by agreement with VASP.", "The gap in r²SCAN is usually too narrow, but the 4f levels that are left out, above all Pr's and Tb's, can really lie inside a wide gap, and make the real one narrower still."], "caution": "Some of these results are doubtful; see the notes after them.", "values": {"host_band_gap_eV": 7.17, "stable_charges": [0, -1], "further_charges_may_be_stable": true, "transition_levels": [{"charges": "0/-1", "above_valence_band_eV": 2.05, "below_conduction_band_eV": 5.12}], "formation_energy_with_fermi_level_at_valence_band_top_eV": {"0": 3.08, "-1": 5.13}, "formation_energy_with_fermi_level_in_mid_gap_eV": 1.54, "growth_for_these_energies": {"favours_the_defect": "most", "chemical_potentials_from_elements_at_0_K_eV": {"N": -1.03, "O": -3.17}, "in_equilibrium_with": ["the phases into which the crystal would decompose, in its place", "N₂ gas at 1000 K and 1 bar", "solid TmBO₃ (structure by analogy)", "solid BN from the Materials Project"]}, "unpaired_electrons": {"0": 1, "-1": 0}, "capture_of_a_carrier": {"charge_before": 0, "captures": "electron", "zero_phonon_line_eV": 5.12, "relaxation_energy_eV": 1.13, "mean_phonon_energy_meV": 103, "huang_rhys_factor": 10.9, "classical_barrier_to_nonradiative_capture_eV": 3.52, "emission_peak_if_radiative_eV": 3.99, "emission_width_at_300_K_eV": 0.82}}, "structure": {"cell": {"a": 12.738, "b": 4.569, "c": 12.42}, "sites": [["Tm", "4e", 0.1323, 0, 0], ["Tm", "8i", 0.1354, -0.0019, 0.3065], ["B", "4f", 0.3384, 0.5, 0], ["B", "4h", 0, 0.4567, 0.6263], ["B", "4h", 0, 0.4626, 0.8506], ["B", "8i", 0.2019, 0.4678, 0.1509], ["O", "4g", 0.25, 0.3402, 0.25], ["O", "4h", 0, 0.2417, 0.9301], ["O", "4h", 0, 0.2399, 0.3602], ["O", "4h", 0, 0.3034, 0.7386], ["O", "8i", 0.095, 0.3392, 0.1452], ["O", "8i", 0.0959, 0.3346, 0.5743], ["O", "8i", 0.2042, 0.2212, 0.8483], ["O", "8i", 0.2332, 0.3085, 0.4356]], "relaxed_in": "r²SCAN", "starting_structure": "a measured one from the Crystallography Open Database"}, "ground_state": {"method": "r²SCAN", "program": "our DFT code", "energy_above_hull_meV_per_atom": 5, "magnetic_order_without_4f_moments": "none"}, "notes_on_the_results": {"notes": ["Charges from +1 to −1 were calculated, in a supercell of 160 atoms whose images lie 9.1 Å apart. There, at one mean-value k-point, away from Γ, VASP relaxed eight defect structures with PBEsol, and then, with r²SCAN, the best at each charge that the defect held. A relaxation stops, often at its first step in the second functional, once it is predicted to gain under 4 meV more in the first or 8 meV in the second, and that gain is counted. One that runs out of steps may have up to 50 meV left. The size correction (after Kumagai and Oba) uses a static permittivity of 9.5 to 9.9 by axis. Of three sites it is on the one that is lowest at a charge of −1, by 0.11 and 1.51 eV in PBEsol. Its other charges were started only there, and on another site its levels may differ. Of the eight sites that O has, only three were calculated.", "The formation energies and levels are from single points in our DFT code with r²SCAN, at the same k-point, on the structures that VASP relaxed: the perfect cell's and the defect's at charges of +1, 0 and −1. The elements' energies are our DFT code's too, as the chemical potentials are. The structures, the spins, the orbitals that decide which states count and the relaxation that follows a capture are VASP's. So are r²SCAN's own gap and band edges above, and the energy by which the perfect crystal traps a carrier, which therefore compares only roughly with the energies here. Our DFT code holds the 4f electrons of Tm in the core too, with an f projector that was set by agreement with VASP.", "At a charge of −1, it has 2 B at 1.44 Å and 2 Tm at 2.21 Å, where O had 2 B at 1.49 Å and 2 Tm at 2.25 Å. At a charge of 0, with one unpaired electron and 56% of the atoms' spin on one N, it has 2 B at 1.49 Å and 2 Tm at 2.30 Å, where O had 2 B at 1.49 Å and 2 Tm at 2.25 Å. At a charge of +1, it has 2 B at 1.50 Å and 2 Tm at 2.32 Å, where O had 2 B at 1.49 Å and 2 Tm at 2.25 Å.", "These energies put the crystal 5 meV per atom above its competing phases of other formulas, which is within the functional's error, so it is taken as level with them, which narrows the chemical potentials' range or fixes them.", "At a charge of 0 the defect can capture an electron from the conduction-band bottom, which frees 5.12 eV. The atoms then move, by 2.1 amu^½ Å in mass-weighted distance, and give 1.13 eV to phonons, so the emission peaks at 3.99 eV. Of that relaxation, 0.32 eV is the correction for the cell's size, mostly for the ions' polarisation beyond it. The motion and its forces are only those within the cell. By the forces that set off that motion, the phonons' mean energy is 103 meV, and so the Huang–Rhys factor is 11. That makes the band 0.80 eV wide at half its height in the cold, and 0.82 eV at 300 K. The two states' parabolas cross 3.5 eV up, which is the classical barrier to capture without light. Any error in HSE06's gap passes into these energies. Stiff modes rule the phonons' mean energy, so the Huang–Rhys factor is a lower bound. The electron is taken from its band's edge, though by this method it first traps itself in this crystal, by 0.36 eV, which would lower the zero-phonon line by as much. In our tests in GaN, this method's emission peaks were 0.15 to 0.9 eV too low.", "At a charge of +1, but for the move of the valence-band top to HSE06's, holes are bound hardly more deeply than in the perfect crystal, if at all, and may lie on the host. So that charge isn't counted. Whether a charge more positive than 0 is stable isn't known, since that turns on an energy that this method can't give.", "These numbers aren't settled, and are only for information. With the Fermi level at the valence-band top, the formation energy came out at 2.75 eV at a charge of +1. Counted from the valence-band top, the runs put the level (+1/0) at 0.33 eV.", "N₂ and O₂ are taken as no richer than at 1000 K and 1 bar, and all else is at 0 K. With the Fermi level less than 2.04 eV below the conduction-band bottom its energy is below zero, so it would form until it had pushed the Fermi level back.", "Only the nearest neighbours are listed, so longer bonds may be left out. HSE06 often makes so wide a gap too narrow, by a few tenths of an eV or, in the widest, by over 2 eV, so levels may lie further from one edge or both than is given, and one just inside the true gap may be missed. The edges' error also passes into the formation energies of charged states, and of those with a shallow or localised carrier."]}, "run_times": {"this_property": ["Our DFT code, r²SCAN single point, 5 runs: from 36 s (160 atoms, 1 k-point, charged cell) to 2.0 min (160 atoms, 1 k-point) on 16 vCPUs (Intel Xeon), summing to 5.8 min.", "Our DFT code, HSE06 single point with band energies (80 atoms, 8 k-points, bands at 2 k-points): 10 min on 32 vCPUs (Intel Xeon).", "Our DFT code, r²SCAN single point with band energies (80 atoms, 32 k-points, bands at 4 k-points): 40 s on 16 vCPUs (Intel Xeon).", "Our DFT code, r²SCAN DFPT Γ-point phonons, permittivity and Born charges with their ground state (80 atoms, 12 k-points): 76 min on 16 vCPUs (Intel Xeon).", "pydefect, finite-size charge corrections, 10 runs: 3 to 4 s each on 4 vCPUs (AMD EPYC), summing to 32 s.", "Its runs, timed or not, include those on the perfect crystal, and any on an element, but not those behind its hull of competing phases."]}}